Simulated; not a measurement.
{"title": "On Ni(111) with an adatom, one Ni atom takes 1 hfac", "sort": "ligands on a metal's adatom", "process": "A model of a step in thermal atomic layer etching. Materials and reagents are varied systematically, so this pair needn't be a known or workable etch.", "surface": "Ni(111) with an adatom. The reacting atom is the added Ni. It starts with 3 Ni as neighbours.", "notation": "Each energy is that of its equation's right side less the left, so it's negative where energy is released. What isn't in square brackets is a gas. hfac is hexafluoroacetylacetonate.", "series": [{"series": "On metals with an adatom, a metal atom takes 1 hfac", "what_changes": "the surface", "here": "Ni(111) with an adatom"}, {"series": "On a face-centred cubic metal's (111) face with an adatom, a metal atom takes 1 hfac", "what_changes": "the metal", "here": "Ni"}, {"series": "On Ni(111) with an adatom, one Ni atom takes 1 of an anionic ligand", "what_changes": "the ligand", "here": "hfac"}, {"series": "On Ni(111) with an adatom, one Ni atom takes one hfac after another", "what_changes": "their number", "here": 1}], "method": {"slab": "The slab was cut from the crystal at r²SCAN+rVV10's lattice, with 3 atomic layers, of which the lowest is held at the bulk's places. One further atom sits where the crystal would go on. For this record DFT relaxed all but the 25 held atoms of the slab's 76 (Ni₇₆), in a periodic cell of 12.25 by 12.25 Å at 60° (1.30 nm²) that is 25 Å high.", "dft": "Plane-wave PAW DFT in our DFT code, with a cutoff of 570 eV (around which the plane waves fade out), a 3×3 mesh of k-points centred on Γ, Gaussian smearing of 0.1 eV and a dipole correction. Each gas is one molecule in a box, at the same cutoff. Structures were converged on r²SCAN+rVV10's own forces, to 0.03 eV/Å unless a doubt says otherwise, by our optimiser, in which a learned potential only chooses the next point. Each energy is then a single point with a search for lower electronic states, magnetic ones included. That search keeps the metal's magnetic order.", "search": "Each changed surface was searched with the potential PET-MAD-S 1.6, learned from r²SCAN without spin, with D3(BJ) added, in 144 relaxations from random starts, short hot dynamics and ligands placed anew. The lowest forms were then annealed and ranked again by a second learned potential, for further starts. Only forms in which every ligand is whole and bonded to the reacting atom, and no other metal atom has moved by over 1.6 Å, were counted. Each ligand also had to be no more than 0.3 Å further from the adatom than from the terrace. Molecules' shapes and spins were searched with the learned potential OrbMol-v2. DFT relaxed the lowest one or few of each, and its own lowest is given. A lower form may exist.", "crystal": "The bulk crystal is Ni in the space group Fm-3m, relaxed in r²SCAN+rVV10, with a 23×23×23 mesh of k-points."}, "known_errors": ["This sort of step hasn't been checked against measurements on surfaces.", "A search with twice the effort and another seed led DFT to a form of one of the changed surfaces over 0.1 eV lower in 11 of 46 repeated cases (by up to 1.33 eV). Those repeats were made without any deeper search. On halides, slabs with 1.5 to 2.1 times the atoms changed 12 cases' energies by 0.076 eV on average (2.1% of their mean size), and by at most 0.22. VASP, on the same structures and where it found the same total moments, changed 26 cases' energies by 0.035 eV on average (1.3% of their mean size), and by at most 0.18. A finer k-mesh changed 24 cases' energies by 0.007 eV on average (0.2% of their mean size), and by at most 0.08.", "Molecules and crystals passed our check of the changes between like cases, against measured or tabulated enthalpies, which include the vibrations that these energies lack. r²SCAN+rVV10's mean errors, with their shares of the enthalpies' mean size, were 0.17 eV (5%) for 19 sublimations of halides, 0.10 eV (9%) for 13 gaseous dimers and adducts, 0.31 eV (33%) for 9 gas reactions that each exchange two to four F for Cl (half of it from InF₃ alone) and 0.33 eV (35%) for 4 reactions that form gaseous acetylacetonates. In the first two groups its values mostly lie above the enthalpies. On r²SCAN+rVV10's structures the four shares were 4, 8, 50 and 52% in HSE06-D3(BJ); 11, 10, 39 and 46% in rev-vdW-DF2; 43, 42, 41 and 53% in RPBE; 4, 5, 35 and 24% in ωB97M-V.", "Energies are electronic ones, extrapolated to no smearing, with no zero-point, thermal or entropy terms and no spin–orbit coupling. They hold for this slab and coverage, and the slab's size wasn't varied for this case.", "These are differences between minima. No barrier was calculated, nor any decomposition of the ligands, and each gas is the one written molecule, though some would condense or form larger ones."], "values": [{"quantity": "energy to take up the last ligand from its acid", "definition": "[the starting surface] + Hhfac → [the surface with 1 hfac on its Ni atom] + 0.5 H₂", "eV": {"r²SCAN+rVV10": -2.43, "rev-vdW-DF2": -1.47, "RPBE": 0.7}}, {"quantity": "energy for the atom to leave with its ligands", "definition": "[the surface with 1 hfac on its Ni atom] → [the surface without its Ni atom] + Ni(hfac)", "eV": {"r²SCAN+rVV10": 3.45, "rev-vdW-DF2": 2.65, "RPBE": 0.23}, "agreement": "The 2 methods with dispersion agree on the sign, and span 0.80 eV, or 23% of r²SCAN+rVV10's value. RPBE, without dispersion, has the same sign as r²SCAN+rVV10."}, {"quantity": "energy of the whole removal from this site", "definition": "[the starting surface] + Hhfac → [the surface without its Ni atom] + Ni(hfac) + 0.5 H₂", "eV": {"r²SCAN+rVV10": 1.02, "rev-vdW-DF2": 1.18, "RPBE": 0.93}, "agreement": "The 2 methods with dispersion agree on the sign, and span 0.16 eV, or 16% of r²SCAN+rVV10's value. RPBE, without dispersion, has the same sign as r²SCAN+rVV10."}, {"quantity": "energy of the whole removal from the bulk crystal", "definition": "[one Ni atom's share of the bulk crystal] + Hhfac → Ni(hfac) + 0.5 H₂", "eV": {"r²SCAN+rVV10": 2.33, "rev-vdW-DF2": 2.32, "RPBE": 1.93}, "agreement": "The 2 methods with dispersion agree on the sign, and span 0.01 eV, or 0% of r²SCAN+rVV10's value. RPBE, without dispersion, has the same sign as r²SCAN+rVV10."}], "notes": ["In the surface with 1 hfac on its Ni atom one hfac has a Bader charge of -1.5, so the surface has reduced it, and it's no longer a plain singly charged anion."], "states": {"about": "All of these are r²SCAN+rVV10's, unless a key names another method. An atom's number is its place in the cell, and a bonded neighbour is any atom within about 1.3 times the sum of the covalent radii. Atoms' moments are Hirshfeld's. Where a molecule has no bound empty level, its LUMO is a state of its box. A d band's centre is taken from 10 eV below the Fermi level to 5 eV above. The dipole is the whole cell's, and is positive where its positive end is on top. Numbers differ from state to state. Positions are those of the reacting atom, its ligands and their bonded neighbours, or of the atoms around a vacancy, with the vacuum along +z.", "each": [{"state": "the starting surface", "formula": "Ni₇₆", "bonded_neighbours_Å": {"Ni76": "Ni68 2.29, Ni63 2.29, Ni64 2.29"}, "bonds_that_tie_it_to_the_surface_Å": {"Ni76": [2.29, 2.29, 2.29]}, "bader_charges_e": {"Ni76": 0.11}, "moments_muB": {"cell": 57.76, "Ni76": 0.97}, "work_function_eV": 4.6, "d_band_centres_from_the_fermi_level_eV": {"Ni76": -1.44}, "cell's_moment_by_method_muB": {"r²SCAN+rVV10": 57.8, "rev-vdW-DF2": 52.6, "RPBE": 52.8}, "dipole_e_Å": 0.22, "positions_Å": "Ni63 7.34 4.24 9.96; Ni64 9.81 4.24 9.96; Ni68 8.58 6.38 9.96; Ni76 8.57 4.95 11.76"}, {"state": "the surface with 1 hfac on its Ni atom", "formula": "Ni₇₆C₅HO₂F₆", "other_starts_relaxed_by_dft_lie_higher_by_eV": [0.0, 0.0], "bonded_neighbours_Å": {"Ni76": "O77 1.96, O89 1.96, Ni64 2.20, Ni59 2.51, Ni63 2.51"}, "bonds_that_tie_it_to_the_surface_Å": {"Ni76": [2.2, 2.51, 2.51]}, "ligands'_bonds_to_metal_atoms_Å": ["hfac: O77–Ni68 2.12, O77–Ni76 1.96, C78–Ni69 1.99, C84–Ni65 1.99, O89–Ni60 2.12, O89–Ni76 1.96"], "rise_from_its_starting_place_Å": -0.02, "bader_charges_e": {"Ni76": 0.65, "O77": -1.12, "O89": -1.12, "sum over the ligands": -1.52}, "moments_muB": {"cell": 57.03, "Ni76": 1.1, "O77": 0.03, "O89": 0.03}, "work_function_eV": 4.93, "d_band_centres_from_the_fermi_level_eV": {"Ni76": -1.83}, "cell's_moment_by_method_muB": {"r²SCAN+rVV10": 57.0, "rev-vdW-DF2": 51.6, "RPBE": 51.8}, "dipole_e_Å": -0.01, "positions_Å": "Ni59 8.53 2.10 9.96; Ni60 10.99 2.17 10.14; Ni63 7.31 4.21 9.96; Ni64 9.76 4.22 9.70; Ni65 12.28 4.26 10.07; Ni68 8.60 6.31 10.14; Ni69 11.06 6.38 10.08; Ni76 9.03 3.80 11.74; O77 9.29 5.71 12.05; C78 10.55 6.19 11.99; C79 10.68 7.45 12.84; F80 10.47 7.17 14.13; F81 9.76 8.38 12.49; F82 11.89 8.03 12.75; C83 11.74 5.37 11.93; C84 11.86 3.92 11.99; C85 13.01 3.40 12.83; F86 12.67 3.36 14.13; F87 14.13 4.16 12.74; F88 13.36 2.14 12.48; O89 10.82 3.07 12.05; H90 12.64 5.88 12.27"}, {"state": "Hhfac", "formula": "C₅H₂O₂F₆", "bonded_neighbours_Å": {"H1": "O14 1.01"}, "bader_charges_e": {"H1": 0.65, "O14": -1.16}}, {"state": "H₂", "formula": "H₂", "bonded_neighbours_Å": {"H1": "H2 0.74"}, "bader_charges_e": {"H1": 0.0, "H2": 0.0}}, {"state": "the surface without its Ni atom", "formula": "Ni₇₅", "moments_muB": {"cell": 57.36}, "work_function_eV": 4.89, "dipole_e_Å": 0.0}, {"state": "Ni(hfac)", "formula": "NiC₅HO₂F₆", "bonded_neighbours_Å": {"Ni1": "O2 1.81, O14 1.81"}, "bader_charges_e": {"Ni1": 0.8, "O2": -1.15, "O14": -1.15}, "moments_muB": {"molecule": 1.0, "Ni1": 0.95}, "homo_lumo_gap_eV": {"r²SCAN+rVV10": 1.72}, "positions_Å": "Ni1 7.49 7.43 11.39; O2 6.76 7.66 9.76; C3 7.62 7.91 8.84; C4 6.97 8.11 7.47; F5 6.31 7.00 7.11; F6 7.86 8.39 6.51; F7 6.09 9.12 7.52; C8 9.01 8.01 8.96; C9 9.73 7.84 10.15; C10 11.25 7.98 10.12; F11 11.73 8.22 8.88; F12 11.64 9.00 10.91; F13 11.84 6.87 10.57; O14 9.29 7.59 11.31; H15 9.57 8.22 8.07"}]}, "run_times": ["r²SCAN+rVV10 relaxation in our DFT code, with the learned potential PET-MAD choosing the steps, 5 runs (75 to 90 atoms): 393 to 1,486 s each on 32 vCPUs (AMD EPYC).", "r²SCAN+rVV10 single point in our DFT code, with a search for lower electronic states, 5 runs (75 to 90 atoms): 410 to 978 s each on 32 vCPUs (AMD EPYC).", "rev-vdW-DF2 single point in our DFT code, with a search for lower electronic states, 3 runs (75 to 90 atoms): 137 to 267 s each on 32 vCPUs (AMD EPYC).", "RPBE single point in our DFT code, with a search for lower electronic states, 3 runs (75 to 90 atoms): 139 to 275 s each on 32 vCPUs (AMD EPYC).", "search for low forms with the learned potential PET-MAD and D3(BJ), 2 runs (75 to 90 atoms): 1,270 to 1,962 s each on 16 vCPUs (AMD EPYC).", "anneals by molecular dynamics, and relaxations with a learned potential, and not DFT, 2 runs (75 to 90 atoms): 88 to 129 s each on one shared H100.", "search for a molecule's low forms with the learned potential OrbMol-v2, 3 runs (2 to 15 atoms): 16 to 82 s each on 8 vCPUs (AMD EPYC, Intel Xeon).", "r²SCAN+rVV10 relaxation of a molecule in our DFT code, with the learned potential OrbMol-v2 choosing the steps, 3 runs (2 to 15 atoms): 10 to 693 s each on 16 vCPUs (AMD EPYC, Intel Xeon).", "r²SCAN+rVV10 single point of a molecule in our DFT code, with a search for lower electronic states, 2 runs (15 atoms): 29 to 94 s each on 16 vCPUs (AMD EPYC, Intel Xeon 6975P-C).", "rev-vdW-DF2 single point of a molecule in our DFT code, with a search for lower electronic states, 2 runs (15 atoms): 20 to 63 s each on 16 vCPUs (AMD EPYC, Intel Xeon).", "RPBE single point of a molecule in our DFT code, with a search for lower electronic states, 2 runs (15 atoms): 13 to 22 s each on 16 vCPUs (AMD EPYC).", "r²SCAN+rVV10 single point of a molecule in our DFT code, with a search for lower electronic states (2 atoms): 37 s on 8 vCPUs (AMD EPYC).", "rev-vdW-DF2 single point of a molecule in our DFT code, with a search for lower electronic states (2 atoms): 16 s on 8 vCPUs (AMD EPYC).", "RPBE single point of a molecule in our DFT code, with a search for lower electronic states (2 atoms): 8 s on 8 vCPUs (AMD EPYC).", "r²SCAN+rVV10 single point of the bulk crystal in our DFT code, with a search for lower electronic states (1 atoms): 4 s on 16 vCPUs (AMD EPYC).", "rev-vdW-DF2 single point of the bulk crystal in our DFT code, with a search for lower electronic states (1 atoms): 5 s on 16 vCPUs (AMD EPYC).", "RPBE single point of the bulk crystal in our DFT code, with a search for lower electronic states (1 atoms): 5 s on 16 vCPUs (AMD EPYC)."]}